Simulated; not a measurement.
{"title": "On amorphous ZrF₄, one Zr atom takes 2 C₂H₅ in exchange for the surface's halide", "sort": "ligand exchange", "process": "A model of a step in thermal atomic layer etching. Materials and reagents are varied systematically, so this pair needn't be a known or workable etch.", "surface": "amorphous ZrF₄. The reacting atom is one of the top Zr atoms, chosen for its low coordination. It starts with 6 F as neighbours, of which 1 F is terminal.", "notation": "Each energy is that of its equation's right side less the left, so it's negative where energy is released. What isn't in square brackets is a gas.", "series": [{"series": "On fluorides and fluorinated surfaces, a metal atom takes 2 C₂H₅ in exchange for the surface's halide", "what_changes": "the surface", "here": "amorphous ZrF₄"}, {"series": "On surfaces of ZrF₄, a metal atom takes 2 C₂H₅ in exchange for the surface's halide", "what_changes": "the face or the site", "here": "amorphous ZrF₄"}, {"series": "On amorphous ZrF₄, one Zr atom takes 2 of an anionic ligand in exchange for the surface's halide", "what_changes": "the ligand", "here": "C₂H₅"}, {"series": "On amorphous ZrF₄, one Zr atom takes one C₂H₅ after another", "what_changes": "their number", "here": 2}], "method": {"slab": "The slab is the lowest of 16 melts that were quenched within about 25 ps by the learned potential PET-MAD with D3(BJ). Both its sides were relaxed in r²SCAN+rVV10 before its lowest atoms were held. For this record DFT relaxed all but the 29 held atoms of the slab's 105 (Zr₂₁F₈₄), in a periodic cell of 11.80 by 11.80 Å at 90° (1.39 nm²) that is 32.5 Å high.", "dft": "Plane-wave PAW DFT in our DFT code, with a cutoff of 570 eV (around which the plane waves fade out), the Γ point alone, Gaussian smearing of 0.02 eV and a dipole correction. Each gas is one molecule in a box, at the same cutoff. Structures were converged on r²SCAN+rVV10's own forces, to 0.03 eV/Å unless a doubt says otherwise, by our optimiser, in which a learned potential only chooses the next point. Each energy is then a single point with a search for lower electronic states, magnetic ones included. The values in HSE06-D3(BJ), rev-vdW-DF2, RPBE and ωB97M-V are such single points on r²SCAN+rVV10's structures, and not those methods' own minima or saddles. RPBE has no dispersion term, so can put a state that dispersion binds, as it does a large adsorbed molecule, far too high.", "search": "Each changed surface was searched with the potential PET-MAD-S 1.6, learned from r²SCAN without spin, with D3(BJ) added, in 144 to 480 relaxations from random starts, short hot dynamics, ligands placed anew and hops of anions. Only forms in which every ligand is whole and bonded to the reacting atom, and no other metal atom has moved by over 1.6 Å, were counted. Those counts include a deeper search, from new starts and with more moves of anions, for the surface with 2 C₂H₅ on its Zr atom and 2 F fewer and the surface without its Zr atom and 4 F. Molecules' shapes and spins were searched with the learned potential OrbMol-v2. DFT relaxed the lowest one or few of each, and its own lowest is given. A lower form may exist."}, "known_errors": ["This sort missed our check against the temperatures at which chlorosilanes and TiCl₄ begin to etch fluoride powders, which tests only an order. Over 17 cases, the energy of an atom's whole removal from one flat face in r²SCAN+rVV10 put 28 of 38 like pairs (74%) in the measured order, where the mark was 75% and chance gives 50%. Those cases rest on seven slabs, and no other ligand or sort of surface was tested.", "Those repeats were made without any deeper search. On halides, slabs with 1.5 to 2.1 times the atoms changed 12 cases' energies by 0.076 eV on average (2.1% of their mean size), and by at most 0.22. VASP, on the same structures and where it found the same total moments, changed 26 cases' energies by 0.035 eV on average (1.3% of their mean size), and by at most 0.18. A finer k-mesh changed 24 cases' energies by 0.007 eV on average (0.2% of their mean size), and by at most 0.08.", "With two or more ligands on the atom, one search alone can miss a far lower form. ", "Molecules and crystals passed our check of the changes between like cases, against measured or tabulated enthalpies, which include the vibrations that these energies lack. r²SCAN+rVV10's mean errors, with their shares of the enthalpies' mean size, were 0.17 eV (5%) for 19 sublimations of halides, 0.10 eV (9%) for 13 gaseous dimers and adducts, 0.31 eV (33%) for 9 gas reactions that each exchange two to four F for Cl (half of it from InF₃ alone) and 0.33 eV (35%) for 4 reactions that form gaseous acetylacetonates. In the first two groups its values mostly lie above the enthalpies. On r²SCAN+rVV10's structures the four shares were 4, 8, 50 and 52% in HSE06-D3(BJ); 11, 10, 39 and 46% in rev-vdW-DF2; 43, 42, 41 and 53% in RPBE; 4, 5, 35 and 24% in ωB97M-V.", "Energies are electronic ones, extrapolated to no smearing, with no zero-point, thermal or entropy terms and no spin–orbit coupling. They hold for this slab and coverage, and the slab's size wasn't varied for this case.", "These are differences between minima. No barrier was calculated, nor any decomposition of the ligands, and each gas is the one written molecule, though some would condense or form larger ones."], "doubts": ["An amorphous surface has many unlike sites, and this is one site of one small model."], "values": [{"quantity": "energy to take up the last ligand from its acid", "definition": "[the surface with 1 C₂H₅ on its Zr atom and 1 F fewer] + C₂H₆ → [the surface with 2 C₂H₅ on its Zr atom and 2 F fewer] + HF", "eV": {"r²SCAN+rVV10": 2.63, "HSE06-D3(BJ)": 2.46, "rev-vdW-DF2": 2.54, "RPBE": 2.66, "ωB97M-V": 2.55}, "agreement": "The 4 methods with dispersion agree on the sign, and span 0.17 eV, or 6% of r²SCAN+rVV10's value. RPBE, without dispersion, has the same sign as r²SCAN+rVV10."}, {"quantity": "energy for the atom to leave with its ligands", "definition": "[the surface with 2 C₂H₅ on its Zr atom and 2 F fewer] → [the surface without its Zr atom and 4 F] + ZrF₂(C₂H₅)₂", "eV": {"r²SCAN+rVV10": 2.99, "HSE06-D3(BJ)": 2.95, "rev-vdW-DF2": 2.51, "ωB97M-V": 3.01}}, {"quantity": "energy for the atom to leave as its plain halide", "definition": "[the starting surface] → [the surface without its Zr atom and 4 F] + ZrF₄", "eV": {"r²SCAN+rVV10": 2.97, "HSE06-D3(BJ)": 2.73, "rev-vdW-DF2": 2.39, "ωB97M-V": 2.97}}, {"quantity": "energy of the whole removal from this site", "definition": "[the starting surface] + 2 C₂H₆ → [the surface without its Zr atom and 4 F] + ZrF₂(C₂H₅)₂ + 2 HF", "eV": {"r²SCAN+rVV10": 7.95, "HSE06-D3(BJ)": 7.52, "rev-vdW-DF2": 7.29, "RPBE": 6.43, "ωB97M-V": 7.9}, "agreement": "The 4 methods with dispersion agree on the sign, and span 0.66 eV, or 8% of r²SCAN+rVV10's value. RPBE, without dispersion, has the same sign as r²SCAN+rVV10."}, {"quantity": "energy to take up the last ligand from another reagent", "definition": "[the surface with 1 C₂H₅ on its Zr atom and 1 F fewer] + Zn(C₂H₅)₂ → [the surface with 2 C₂H₅ on its Zr atom and 2 F fewer] + ZnF(C₂H₅)", "eV": {"r²SCAN+rVV10": 1.31, "HSE06-D3(BJ)": 1.24, "rev-vdW-DF2": 1.27, "RPBE": 1.37, "ωB97M-V": 1.29}, "agreement": "The 4 methods with dispersion agree on the sign, and span 0.07 eV, or 5% of r²SCAN+rVV10's value. RPBE, without dispersion, has the same sign as r²SCAN+rVV10."}, {"quantity": "energy of the whole removal from this site by that reagent", "definition": "[the starting surface] + 2 Zn(C₂H₅)₂ → [the surface without its Zr atom and 4 F] + ZrF₂(C₂H₅)₂ + 2 ZnF(C₂H₅)", "eV": {"r²SCAN+rVV10": 5.31, "HSE06-D3(BJ)": 5.09, "rev-vdW-DF2": 4.76, "ωB97M-V": 5.38}}], "notes": ["In the search for the surface with 1 C₂H₅ on its Zr atom and 1 F fewer, the learned potential met a form 0.92 eV below its own lowest, in which a ligand broke up or bonded to another atom than a metal's, and which DFT didn't calculate. That potential is unreliable where electrons pass to such a metal: it put a hydride on ZrF₄ 2.2 eV lower with its H moved to an F, which in r²SCAN+rVV10 is 2.7 eV higher.", "In the search for the surface with 2 C₂H₅ on its Zr atom and 2 F fewer, the learned potential met a form 2.60 eV below its own lowest, in which a ligand broke up or bonded to another atom than a metal's, and which DFT didn't calculate. That potential is unreliable where electrons pass to such a metal: it put a hydride on ZrF₄ 2.2 eV lower with its H moved to an F, which in r²SCAN+rVV10 is 2.7 eV higher.", "With 2 C₂H₅, a form with a ligand on a neighbouring atom may lie lower."], "states": {"about": "All of these are r²SCAN+rVV10's, unless a key names another method. An atom's number is its place in the cell, and a bonded neighbour is any atom within about 1.3 times the sum of the covalent radii. A slab's gap and edges are those of the whole thin slab at its k-points, surface states and underside included, so they aren't the material's own. Where a molecule has no bound empty level, its LUMO is a state of its box. The dipole is the whole cell's, and is positive where its positive end is on top. Numbers differ from state to state. Positions are those of the reacting atom, its ligands and their bonded neighbours, or of the atoms around a vacancy, with the vacuum along +z.", "each": [{"state": "the starting surface", "formula": "Zr₂₁F₈₄", "bonded_neighbours_Å": {"Zr91": "F26 1.87, F61 2.02, F31 2.03, F56 2.04, F35 2.05, F71 2.12"}, "bonds_that_tie_it_to_the_surface_Å": {"Zr91": [2.02, 2.03, 2.04, 2.05, 2.12]}, "bader_charges_e": {"Zr91": 2.89}, "gap_eV": {"r²SCAN+rVV10": 5.57, "HSE06-D3(BJ)": 7.06}, "band_edges_from_the_vacuum_eV": {"r²SCAN+rVV10": {"highest_filled": -10.66, "lowest_empty": -5.09}, "HSE06-D3(BJ)": {"highest_filled": -11.84, "lowest_empty": -4.78}}, "dipole_e_Å": -0.31, "positions_Å": "F26 0.28 5.49 17.56; F31 -1.58 5.10 15.17; F35 2.39 5.20 15.39; F56 0.40 7.38 15.39; F61 0.55 3.36 15.47; F71 0.56 5.50 13.59; Zr91 0.37 5.36 15.69"}, {"state": "the surface with 1 C₂H₅ on its Zr atom and 1 F fewer", "formula": "Zr₂₁C₂H₅F₈₃", "other_starts_relaxed_by_dft_lie_higher_by_eV": [0.15, 0.2, 0.21], "bonded_neighbours_Å": {"Zr90": "F60 1.91, F30 2.14, F70 2.15, F34 2.17, F55 2.25, F26 2.40, C105 2.19, C106 2.62, H111 2.22"}, "bonds_that_tie_it_to_the_surface_Å": {"Zr90": [2.14, 2.15, 2.17, 2.25, 2.4]}, "ligands'_bonds_to_metal_atoms_Å": ["C₂H₅: C105–Zr90 2.19, C106–Zr90 2.62"], "rise_from_its_starting_place_Å": -0.01, "bader_charges_e": {"Zr90": 2.62, "C105": -0.35, "sum over the ligands": -0.33}, "gap_eV": {"r²SCAN+rVV10": 1.93, "HSE06-D3(BJ)": 2.86}, "dipole_e_Å": -0.09}, {"state": "the surface with 2 C₂H₅ on its Zr atom and 2 F fewer", "formula": "Zr₂₁C₄H₁₀F₈₂", "other_starts_relaxed_by_dft_lie_higher_by_eV": [0.0, 0.01, 0.04], "bonded_neighbours_Å": {"Zr89": "F60 2.16, F55 2.17, F34 2.21, F69 2.26, F30 2.26, C111 2.21, C104 2.22"}, "bonds_that_tie_it_to_the_surface_Å": {"Zr89": [2.16, 2.17, 2.21, 2.26, 2.26]}, "ligands'_bonds_to_metal_atoms_Å": ["C₂H₅: C104–Zr89 2.22", "C₂H₅: C111–Zr89 2.21"], "rise_from_its_starting_place_Å": 0.17, "bader_charges_e": {"Zr89": 2.49, "C104": -0.39, "C111": -0.4, "sum over the ligands": -0.86}, "gap_eV": {"r²SCAN+rVV10": 1.4, "HSE06-D3(BJ)": 2.32}, "band_edges_from_the_vacuum_eV": {"r²SCAN+rVV10": {"highest_filled": -6.29, "lowest_empty": -4.89}, "HSE06-D3(BJ)": {"highest_filled": -6.93, "lowest_empty": -4.6}}, "dipole_e_Å": -0.13, "positions_Å": "F30 -1.63 5.41 14.99; F34 2.59 5.03 15.43; F55 0.26 7.48 15.34; F60 0.63 3.32 15.27; F69 0.59 5.56 13.61; Zr89 0.46 5.39 15.86; C104 1.50 6.38 17.55; C105 0.66 7.21 18.52; H106 2.26 7.01 17.06; H107 2.06 5.59 18.07; H108 0.04 7.94 17.99; H109 1.28 7.77 19.22; H110 0.00 6.58 19.11; C111 -0.78 4.42 17.42; C112 -0.02 3.63 18.48; H113 -1.47 3.75 16.88; H114 -1.41 5.20 17.87; H115 0.76 2.99 18.05; H116 -0.68 2.97 19.05; H117 0.48 4.29 19.19"}, {"state": "C₂H₆", "formula": "C₂H₆", "bonded_neighbours_Å": {"H1": "C2 1.09"}, "bader_charges_e": {"H1": -0.02, "C2": 0.06}}, {"state": "HF", "formula": "HF", "bonded_neighbours_Å": {"H1": "F2 0.92"}, "bader_charges_e": {"H1": 0.72, "F2": -0.72}}, {"state": "the surface without its Zr atom and 4 F", "formula": "Zr₂₀F₈₀", "other_starts_relaxed_by_dft_lie_higher_by_eV": [0.04, 0.15, 0.18, 0.2], "bonded_neighbours_Å": {"F26": "Zr81 1.88", "F67": "Zr86 2.07, Zr82 2.27", "Zr81": "F26 1.88, F5 2.03, F22 2.06, F23 2.13, F55 2.13, F24 2.14, F15 2.39", "Zr82": "8 F at 1.87 to 2.27", "Zr86": "8 F at 2.04 to 2.71", "F34": "Zr90 1.88", "Zr100": "F20 1.88, F30 1.91, F47 2.07, F39 2.08, F45 2.10, F68 2.21", "Zr91": "F40 1.86, F33 2.06, F15 2.08, F19 2.12, F18 2.14, F1 2.26, F58 2.27"}, "gap_eV": {"r²SCAN+rVV10": 5.75, "HSE06-D3(BJ)": 7.24}, "dipole_e_Å": -0.05, "positions_Å": "F26 10.08 4.78 15.34; F34 16.35 15.96 15.55; F67 12.20 6.80 13.77; Zr81 9.21 3.91 13.92; Zr82 11.97 9.03 14.14; Zr86 11.76 6.28 11.81; Zr91 7.92 8.02 14.15; Zr100 13.15 12.91 14.83"}, {"state": "ZrF₂(C₂H₅)₂", "formula": "ZrC₄H₁₀F₂", "other_starts_relaxed_by_dft_lie_higher_by_eV": [0.01], "bonded_neighbours_Å": {"Zr1": "F2 1.91, F3 1.91, C4 2.21, C11 2.22, C5 2.73, C12 2.89"}, "bader_charges_e": {"Zr1": 2.42, "F2": -0.71, "F3": -0.71, "C4": -0.44, "C11": -0.44}, "homo_lumo_gap_eV": {"r²SCAN+rVV10": 4.39, "HSE06-D3(BJ)": 5.4}, "positions_Å": "Zr1 8.01 10.14 8.03; F2 7.11 11.75 8.52; F3 7.89 9.77 6.16; C4 10.10 10.39 8.71; C5 9.66 10.47 10.18; H6 10.66 11.27 8.40; H7 10.70 9.50 8.51; H8 9.57 11.50 10.52; H9 10.33 9.94 10.87; H10 8.67 10.00 10.38; C11 7.13 8.31 8.94; C12 8.34 7.37 8.82; H13 6.75 8.36 9.96; H14 6.31 7.97 8.30; H15 9.08 7.56 9.60; H16 8.06 6.32 8.89; H17 8.86 7.47 7.86"}, {"state": "ZrF₄", "formula": "ZrF₄", "bonded_neighbours_Å": {"Zr1": "F5 1.90, F3 1.90, F2 1.90, F4 1.90"}, "bader_charges_e": {"Zr1": 2.75, "F5": -0.69}}, {"state": "Zn(C₂H₅)₂", "formula": "ZnC₄H₁₀", "bonded_neighbours_Å": {"Zn1": "C2 1.93, C9 1.93"}, "bader_charges_e": {"Zn1": 0.78, "C9": -0.31}}, {"state": "ZnF(C₂H₅)", "formula": "ZnC₂H₅F", "bonded_neighbours_Å": {"Zn1": "F2 1.74, C3 1.90"}, "bader_charges_e": {"Zn1": 0.99, "F2": -0.72, "C3": -0.27}}]}, "run_times": ["r²SCAN+rVV10 relaxation in our DFT code, with the learned potential PET-MAD choosing the steps, 19 runs (100 to 117 atoms): 66 to 453 s each on 16 vCPUs (AMD EPYC, Intel Xeon).", "r²SCAN+rVV10 single point in our DFT code, with a search for lower electronic states, 19 runs (100 to 117 atoms): 83 to 688 s each on 16 vCPUs (AMD EPYC, AMD EPYC 9755, Intel Xeon).", "search for low forms with the learned potential PET-MAD and D3(BJ), 8 runs (100 to 117 atoms): 1,545 to 4,433 s each on 16 vCPUs (AMD EPYC, Intel Xeon).", "rev-vdW-DF2 single point in our DFT code, with a search for lower electronic states, 5 runs (100 to 117 atoms): 84 to 311 s each on 16 vCPUs (AMD EPYC, Intel Xeon).", "RPBE single point in our DFT code, with a search for lower electronic states, 5 runs (100 to 117 atoms): 38 to 164 s each on 16 vCPUs (AMD EPYC, AMD EPYC 9755, Intel Xeon).", "HSE06-D3(BJ) single point in our DFT code, with a search for lower electronic states, 4 runs (100 to 117 atoms): 17 to 23 s each on one H100.", "ωB97M-V single point in our DFT code, with a search for lower electronic states, 4 runs (100 to 117 atoms): 43 to 83 s each on one H100.", "HSE06-D3(BJ) single point in our DFT code, with a search for lower electronic states (111 atoms): 874 s on 16 vCPUs (Intel Xeon).", "ωB97M-V single point in our DFT code, with a search for lower electronic states (111 atoms): 3,053 s on 16 vCPUs (Intel Xeon 6975P-C).", "search for a molecule's low forms with the learned potential OrbMol-v2, 6 runs (2 to 17 atoms): 11 to 90 s each on 8 vCPUs (AMD EPYC, Intel Xeon).", "r²SCAN+rVV10 relaxation of a molecule in our DFT code, with the learned potential OrbMol-v2 choosing the steps, 7 runs (2 to 17 atoms): 12 to 201 s each on 16 vCPUs (AMD EPYC, Intel Xeon).", "r²SCAN+rVV10 single point of a molecule in our DFT code, with a search for lower electronic states, 7 runs (2 to 17 atoms): 32 to 139 s each on 8 vCPUs (AMD EPYC, Intel Xeon).", "rev-vdW-DF2 single point of a molecule in our DFT code, with a search for lower electronic states, 6 runs (2 to 17 atoms): 18 to 72 s each on 8 vCPUs (AMD EPYC, Intel Xeon).", "RPBE single point of a molecule in our DFT code, with a search for lower electronic states, 6 runs (2 to 17 atoms): 9 to 41 s each on 8 vCPUs (AMD EPYC, Intel Xeon).", "HSE06-D3(BJ) single point of a molecule in our DFT code, with a search for lower electronic states, 2 runs (2 to 8 atoms): 19 to 24 s each on 8 vCPUs (AMD EPYC).", "ωB97M-V single point of a molecule in our DFT code, with a search for lower electronic states, 2 runs (2 to 8 atoms): 65 to 66 s each on 8 vCPUs (AMD EPYC).", "HSE06-D3(BJ) single point of a molecule in our DFT code, with a search for lower electronic states (17 atoms): 41 s on 16 vCPUs (AMD EPYC).", "ωB97M-V single point of a molecule in our DFT code, with a search for lower electronic states (17 atoms): 237 s on 16 vCPUs (Intel Xeon).", "HSE06-D3(BJ) single point of a molecule in our DFT code, with a search for lower electronic states, 3 runs (5 to 15 atoms): 10 to 13 s each on one H200.", "ωB97M-V single point of a molecule in our DFT code, with a search for lower electronic states, 3 runs (5 to 15 atoms): 14 to 20 s each on one H200."]}